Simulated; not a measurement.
{"formula": "Ba2Cu2TeSF2", "space_group": "P4mm", "property": "elastic stiffness", "method": {"name": "r²SCAN, from the stresses under small strains with the atoms relaxed, at 0 K", "program": "dft", "known_error": "In our tests of r²SCAN on semiconductors and insulators without moments, the bulk modulus was typically 6% from the measured one (167 crystals), and the shear modulus 4%, mostly too high (57)."}, "notes": ["The values leave out spin–orbit coupling.", "The remaining notes are on the crystal's structure and ground state.", "r²SCAN puts Cu's and Ag's filled d levels too high, so such a compound's gap is typically 0.6 to 1.1 eV too narrow, and can close."], "caution": "Some of these results are doubtful; see the notes after them.", "values": {"bulk_modulus_GPa": null, "shear_modulus_GPa": null, "young_modulus_GPa": null, "poisson_ratio": null, "elastically_stable": null, "elastic_constants_GPa": null, "density_g_per_cm3": 5.91}, "structure": {"cell": {"a": 4.242, "c": 9.36}, "sites": [["Ba", "1a", 0, 0, 0], ["Ba", "1b", 0.5, 0.5, 0.3331], ["Cu", "2c", 0.5, 0, 0.7016], ["Te", "1a", 0, 0, 0.5314], ["S", "1b", 0.5, 0.5, 0.8347], ["F", "2c", 0.5, 0, 0.1684]], "relaxed_in": "r²SCAN", "starting_structure": "a calculated one from the Open Quantum Materials Database"}, "ground_state": {"method": "r²SCAN", "program": "dft", "energy_above_hull_meV_per_atom": 20, "magnetic_order": "none"}, "notes_on_the_results": {"notes": ["A strain of about 1% moves atoms by up to 0.62 Å, and that cell ends about 4 meV per atom below the relaxed crystal. So the crystal is unstable, or only a small barrier keeps it from a lower structure, and there are no reliable elastic constants. Atoms of the site Cu move furthest, one of them roughly along a, under the strain ε₂ = +1%, ε₅ = −1.5% (x along a and y in the plane of a and b).", "A linear fit to the stresses all the same gives, in GPa, C₁₁ = 116, C₁₂ = 29.5, C₁₃ = 44.8, C₃₃ = 74.7, C₄₄ = 35.2, C₆₆ = 18.5 (atoms relaxed under strains of about 1%, x along a and y in the plane of a and b). Hill's mean of those gives a bulk modulus of 59.8 GPa and a shear modulus of 28.4 GPa. These numbers may be far off, and don't count as results.", "That fit includes the lower structure's stress, so its numbers aren't this crystal's."]}, "run_times": {"this_property": ["r²SCAN relaxation in a fixed cell for the elastic constants, 4 runs (8 atoms, 100 k-points): from 17 s (4 steps) to 52 s (10 steps) on 4 vCPUs (AMD EPYC), summing to 2.3 min."]}}